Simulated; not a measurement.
{"material": "amorphous Zn₇₈In₁₄Sn₈ oxide", "family": "amorphous oxide semiconductors", "design": {"base": "Zn", "second": "In", "second_percent": 14, "third": "Sn", "third_percent": 8, "fourth": null, "fourth_percent": 0}, "nominal_atomic_percent": {"In": 6.51, "O": 53.49, "Sn": 3.72, "Zn": 36.28}, "method": "The learned potential PET-MAD-S 1.6 cooled 6 melts of about 100 atoms (starting temperature 2400 to 2600 K) at 52 to 170 K/ps, with its pressure corrected to DFT's, to 45% of their starting temperature, and then to 300 K in a few ps. r²SCAN+rVV10 then relaxed each glass's atoms and volume at 0 K. Springs kept the hot anions from pairing. So fast a quench leaves more disorder than a real glass has, and the composition may really crystallise or unmix. VASP then calculated the cells in r²SCAN+rVV10 at one k-point, without spin. A cell counts as relaxed if no force is over 0.15 eV/Å. A learned potential proposes how the ions follow a strain or a field, and directions in which it slides are pinned. That can leave one cell's modulus a fifth too high. The moduli are Voigt's averages, an upper bound. Neighbours are counted within 1.32 times the cation's usual distance to its three nearest anions, and their means are over the cations. The mean bond length averages each kind of bond's median. The formation energy is from the elements' crystals and molecules, whose runs had their own cutoff and k-meshes, with no correction. The electrons' responses are plain r²SCAN's. ε∞ is from our DFT code, by perturbation theory on a 3×3×3 mesh, with the cells as VASP had relaxed them. The ions' part of κ is VASP's, with Born charges from a finite field at one k-point. The spectrum is VASP's, of independent electrons on a 3×3×3 mesh, with the empty bands raised by HSE06's shift. Tauc's line is fitted where α is 30,000 to 200,000 per cm, and no gap is given where it ends well below the cells' lowest transitions. The index is at 633 nm, from our DFT code's ε∞, with that spectrum's dispersion.", "check_against_measurements": {"summary": "Against measurements on dense films and bulk glasses of oxides and oxynitrides, this method's mean error, and its root-mean-square error in a change, were: density 1% low and 5% (45 cases); Young's modulus 18% low and 21% (29 cases); index 1% high and 3% (34 cases); dielectric constant κ 3% low and 37% (76 cases); Tauc gap 13% low and 23% (31 cases, and 1 with no value). Over amorphous materials of all sorts, they were 1% high and 2% for 50 bond lengths, and 1% high and 13% for 53 coordination numbers. No formation energy or thermal conductivity was compared. Those cases had ε∞ from VASP's finite field at one k-point, so the index and κ with our DFT code's ε∞ haven't been compared with measurements.", "properties": {"density": {"bar": "met", "least_change_taken_as_resolved": "12%"}, "Young's modulus": {"bar": "missed, with an error in a change of 21% (23% among films), against a bar of 11% and 64% for predicting no change", "least_change_taken_as_resolved": "26%"}, "refractive index": {"bar": "missed, with an error in a change of 4.1% among films, against a bar of 3.5% and 19% for predicting no change", "least_change_taken_as_resolved": "7%"}, "dielectric constant κ": {"bar": "missed, with an error in a change of 37% (45% among films), against a bar of 15% and 90% for predicting no change", "least_change_taken_as_resolved": "57%"}, "mean bond length": {"bar": "missed, with an error in a change of 2.7% among films, against a bar of 2% and 22% for predicting no change", "least_change_taken_as_resolved": "4%"}, "mean coordination number": {"bar": "missed, with an error in a change of 13% (15% among films), against a bar of 10% and 69% for predicting no change", "least_change_taken_as_resolved": "17%"}}}, "density_g_per_cm3": {"mean": 5.896, "standard_error": 0.061, "cells": 6}, "youngs_modulus_gpa": {"mean": 99.393, "standard_error": 4.243, "cells": 5}, "refractive_index": {"mean": 2.174, "standard_error": 0.014, "cells": 4}, "static_dielectric_constant": {"mean": 14.134, "standard_error": 1.078, "cells": 4}, "mean_coordination": {"mean": 4.435, "standard_error": 0.034, "cells": 6}, "mean_bond_length_angstrom": {"mean": 2.018, "standard_error": 0.003, "cells": 6}, "formation_energy_ev_per_atom": {"mean": -1.597, "standard_error": 0.007, "cells": 6}, "reuss_lower_bound_on_youngs_modulus_gpa": 92.673, "neighbours": {"In": {"O": {"number": 5.474, "median_distance_angstrom": 2.156}}, "O": {"In": {"number": 0.65, "median_distance_angstrom": 2.156}, "Sn": {"number": 0.391, "median_distance_angstrom": 2.056}, "Zn": {"number": 2.812, "median_distance_angstrom": 1.981}}, "Sn": {"O": {"number": 5.435, "median_distance_angstrom": 2.056}}, "Zn": {"O": {"number": 4.147, "median_distance_angstrom": 1.981}}}, "notes_on_the_results": {"remarks": ["2 of the 6 melts showed Bragg peaks at first, and ended amorphous only when cooled again, faster.", "Cell 4 gave no elastic constants. They came out unstable, which this method's noise can cause.", "HSE06's highest filled and lowest empty levels at Γ, which may be a defect's, lie 2.21, 2.35, 1.93, 2.32 eV apart in the cells. It puts the six levels on each side of the gap 1.24 eV further apart, on average, than r²SCAN does.", "No Tauc gap is given, since the fitted line ends below the cells' lowest transitions.", "The cells' own indices are 2.162, 2.162, 2.216, 2.157, and those cells' mean density is 5.842 g/cm³.", "These cells' mean spectrum absorbs at the index's wavelength (α is about 2,000 cm⁻¹), so that figure is the real part."]}, "run_times": ["r²SCAN response to a field in our DFT code, 4 runs (99 to 103 atoms): 27 to 34 s each on one H100."]}